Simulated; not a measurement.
{"formula": "CaNiAu", "space_group": "Imma", "property": "Mössbauer parameters", "of": {"nucleus": "197Au"}, "method": {"name": "r²SCAN", "program": "dft", "known_error": "Those of linear gold(I) were 11 to 38% too small, and those of square-planar gold(III) up to 1.9 mm/s off, most of all where the measured one is near zero."}, "notes": ["Spin–orbit coupling is left out, which can move the gradients at and beside Au. In our tests it moved some heavy elements' by next to nothing, and Bi's in Bi₂Se₃ by over half.", "The line was fitted to shifts from −1.47 to +2.45 mm/s, so one outside that range may be further off."], "structure": {"cell": {"a": 5.628, "b": 5.225, "c": 7.32}, "sites": [["Ca", "4e", 0, 0.25, 0.6346], ["Ni", "4a", 0, 0, 0], ["Au", "4c", 0.25, 0.25, 0.25]], "relaxed_in": "r²SCAN", "starting_structure": "a guess, made by putting other elements into a known structure and scaling its cell"}, "values": {"sites": {"Au": {"isomer_shift_mm_per_s": null, "quadrupole_splitting_mm_per_s": -3.16, "Vzz_1e21_V_per_m2": -29.7, "asymmetry": 0.0, "Vzz_axis": "at 32° to its shortest bond (to Ni)"}}}, "ground_state": {"method": "r²SCAN", "program": "dft", "energy_above_hull_meV_per_atom": 132, "magnetic_order": "none"}, "notes_on_the_results": {"notes": ["The parameters are for atoms at rest. Velocities are for the γ ray of 77.3 keV. The splitting has the sign of eQVzz, for the ground level's tabulated quadrupole moment Q of +547 mb (Stone, IAEA, INDC(NDS)-0833, 2021).", "At Au the isomer shift comes out as +4.55 mm/s.", "By Löwdin's projections in the DFT code, Au's d orbitals hold 9.64 electrons, and dxy + dx²−y² − (dxz + dyz)/2 − dz² is +0.02, with z along the axis of Vzz. These counts move charge from anions to cations, so they compare only between sites with like neighbours, and to about 0.03 electron. A positive imbalance makes Vzz more positive, but uneven p orbitals, which aren't counted, often outweigh it.", "The isomer shift is against a source in Pt, from the density at the nucleus by a straight line that is fitted to the measured shifts of 12 sites. It misses those by nearly a fifth of their range, so the shift isn't given as a value."]}, "run_times": {"this_property": ["r²SCAN single point with electric field gradients (6 atoms, 3,888 k-points): 6.8 min on 4 vCPUs (Intel Xeon).", "r²SCAN single point with electric field gradients on a coarser k-mesh as a check (6 atoms, 12×12×12 k-mesh): 56 s on 4 vCPUs (Intel Xeon).", "r²SCAN single point (6 atoms, 10×10×10 k-mesh): 35 s on 4 vCPUs (AMD EPYC).", "Together these used 33 vCPU-minutes."]}}